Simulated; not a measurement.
{"formula": "Ni2FeNbO6", "space_group": "R3", "property": "band gap and magnetic moments under pressure", "method": {"name": "r²SCAN+U (U = 2.4 eV on Ni and 2.5 eV on Fe), from cells of slightly less and more volume with the shape and atoms relaxed, at 0 K", "program": "dft", "known_error": "In our tests of r²SCAN on nine mostly stiff crystals without moments, the gap's dE/d ln V was on average 1.0 eV from the measured one and its dE/dP 7 meV per GPa, though a soft crystal's error per GPa can be many times that, and those tests say nothing of a magnet's slopes."}, "notes": ["The remaining notes are on the crystal's structure and ground state.", "In our tests on oxides, the gap in r²SCAN with a U missed measured ones by 0.5 eV on average, and was about as often too wide as too narrow.", "r²SCAN+U can choose the wrong magnetic order, or give one to a crystal that really has none."], "caution": "Some of these results are doubtful; see the notes after them.", "structure": {"cell": {"a": 5.095, "c": 13.968}, "sites": [["Ni", "3a", 0, 0, 0], ["Ni", "3a", 0, 0, 0.4974], ["Fe", "3a", 0, 0, 0.7064], ["Nb", "3a", 0, 0, 0.2034], ["O", "9b", 0.0309, 0.3474, 0.2659], ["O", "9b", 0.0356, 0.6787, 0.7671]], "relaxed_in": "r²SCAN+U (U = 2.4 eV on Ni and 2.5 eV on Fe)", "starting_structure": "a calculated one from the Alexandria database"}, "values": {"gap_slope_with_pressure_meV_per_GPa": -3.7, "gap_slope_with_log_volume_eV": 0.7, "least_direct_gap_slope_with_log_volume_eV": 0.66, "log_moment_slope_with_log_volume": 0.09, "hydrostatic_bulk_modulus_GPa": 192}, "ground_state": {"method": "r²SCAN+U", "program": "dft", "energy_above_hull_meV_per_atom": 39, "band_gap_eV": 2.55, "magnetic_order": "antiferromagnetic"}, "notes_on_the_results": {"notes": ["With 2% less and more volume (steps of 0.02 in ln V), and the shape and atoms relaxed, in the same magnetic order, the pressure changes by +4.04 and −3.65 GPa, which is a bulk modulus of 192 GPa. Each 1% of volume changes a by 0.30% and c by 0.39%.", "The r²SCAN+U gap changes by −16 meV when squeezed and by +13 meV when stretched, so dE/d ln V is 0.70 eV and dE/dP is −3.7 meV per GPa.", "The least direct gap changes by −15 meV when squeezed and by +12 meV when stretched, so its dE/d ln V is 0.66 eV and its dE/dP is −3.4 meV per GPa.", "The integral of the spin density's size, which is 0.86 μB per atom, changes by −0.19% when squeezed and by +0.18% when stretched, so d ln m/d ln V is 0.09.", "A slope of under 1 eV in the volume is within the method's error, so even its sign is unsure."]}, "run_times": {"this_property": ["r²SCAN+U relaxation in a fixed cell, 5 runs (20 atoms, 242 k-points, spin-polarised): from 32 s (2 steps) to 58 s (5 steps) on 16 vCPUs (Intel Xeon), summing to 4.0 min.", "r²SCAN+U single point with band energies, 3 runs (20 atoms, 242 k-points, bands at 37 k-points, spin-polarised): 26 to 37 s each on 16 vCPUs (Intel Xeon), summing to 94 s.", "Together these used 90 vCPU-minutes."]}}